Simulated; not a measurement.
{"formula": "Sc4Ni2PtAu", "space_group": "R-3m", "property": "Bader charges", "method": {"name": "r²SCAN, with Bader's analysis of the density", "program": "our DFT code", "known_error": "In our tests on over 100 crystals, our DFT code's and VASP's mean charges of an element differed by 0.01 e in the median, and by about 0.3 e at most, in perchlorates, where our DFT code's match a calculation with all the electrons."}, "notes": ["A Bader charge is not an oxidation state: in a salt it's usually smaller, and in an alloy it also counts how the atoms share the space.", "Our own script averages the atoms' charges, and gives any maximum of the density on a bond between two like atoms of a non-metal or metalloid to those atoms.", "Electrons between the atoms, as in an electride, count as an atom's unless the density has a maximum there.", "The values leave out spin–orbit coupling."], "caution": "The crystal's structure or ground state is in some doubt; see the notes after the results.", "structure": {"cell": {"a": 4.591, "c": 22.582}, "sites": [["Sc", "6c", 0, 0, 0.1227], ["Sc", "6c", 0, 0, 0.3734], ["Ni", "6c", 0, 0, 0.2527], ["Pt", "3a", 0, 0, 0], ["Au", "3b", 0, 0, 0.5]], "relaxed_in": "r²SCAN", "starting_structure": "a calculated one from the Alexandria database"}, "values": {"mean_charges_e": {"Sc": 1.59, "Ni": -1.13, "Pt": -2.2, "Au": -1.9}, "mean_basin_volumes_Å3": {"Sc": 10.7, "Ni": 19.8, "Pt": 27.6, "Au": 27.7}}, "ground_state": {"method": "r²SCAN", "program": "our DFT code", "energy_above_hull_meV_per_atom": 24, "magnetic_order": "antiferromagnetic", "kind_of_order_is_decided_in_this_method": false}, "notes_on_the_results": {"notes": ["The remaining notes are on the crystal's structure and ground state.", "The magnetic order is undecided, since the lowest states are too close to rank with confidence. Only some starts reach its moments, and DFT often gives such a metal moments that the real one lacks, so this one's may not be real."]}, "run_times": {"this_property": ["Our DFT code, r²SCAN single point with Bader charges (8 atoms, 864 k-points, spin-polarised): 50 s on 16 vCPUs (AMD EPYC)."]}}